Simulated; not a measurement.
{"step": "SiH2I2* → SiH2I* + I*", "covered_by": "acac*, 3 in the cell, or 1.9 a nm²", "abbreviations": {"acac": "acetylacetonate, C5H7O2"}, "face": "NiSi(111)", "about": "Part of a network of reactions for the thermal atomic layer deposition of NiSi on itself. The slab was cut from the crystal at rev-vdW-DF2's lattice (a = 5.156, b = 3.364, c = 5.600 Å), and is 8.2 Å thick, with its lowest 57% of atoms held and Ni and Si outermost. In rev-vdW-DF2 it had the lowest surface energy, by only 1 to 3%, of 39 endings of 9 low-index faces that aren't polar, each in its smallest cell, at chemical potentials midway between those of the film's equilibria with its two neighbouring solids. In rev-vdW-DF2's tests of this slab with Cl, CO and an adatom, a finer k-mesh than the energies' moved an energy of adsorption by up to 0.01 eV (0.8%), a wider cell (where the site was the same) by 0.009 eV (0.7%), and more held layers by 0.03 eV (2.3%), where the percentages are of those energies' mean size.", "method": "Plane-wave PAW DFT in our DFT code. rev-vdW-DF2 made the structures and vibrations, from starts that learned potentials proposed, and r²SCAN+rVV10, optB88-vdW and RPBE are single points on those structures. optB88-vdW is close kin to rev-vdW-DF2, so their agreement shows little. RPBE has no dispersion, so it binds large fragments too weakly, to the slab and to each other. A star marks what is adsorbed. Energies are electronic, with no zero-point energy unless they say so. PET-MAD ran with D3 dispersion. The slab is Ni56Si64, with its lowest 68 atoms held, in a cell of 1.54 nm² by 25 Å, with a dipole correction. Its k-mesh is 2×2 shifted for structures and 3×3 shifted for energies, which are extrapolated from a Gaussian smearing of 0.2 eV. Each energy had a search for lower electronic states. rev-vdW-DF2's also tested for a magnet, and the other methods have spin only where it found one. In a bond or a structure the slab's atoms are marked (s) and the layer's (l), and z is from the slab's highest atom under the layer alone. Atoms count as bonded within 1.22 times the sum of their covalent radii plus 0.1 Å, and hollows of different stacking aren't told apart. Wavenumbers are with the slab held still, so by the reduced mass the stretch of a bond to one of its atoms is too low, by up to about half where that atom is much the lighter. The layer is held still too, so the stretch of a heavy atom's bond to one of its light atoms can be several times too low. The layer's copies are spectators, and whatever the equation names is added to them. Every structure has that same count, which stay whole on the slab but are arranged anew, and its energy is taken against the layer alone, as its own search arranged it, which needn't be the lowest way. What is added can squeeze the spectators into the rest of a small cell, which can cost more than on a wide face at this coverage. Only a metal atom that is added, bare or in a complex, may bond to spectators, and not if one of its ligands is their like. Any other bond to one counts as another species, and so as another step. Whether such a layer would form, or last at a process's temperature, isn't tested here. Each reactant and product is at its lowest found, in a cell of its own with the whole layer. But SiH2I2* was sought by landing the free molecule, so a lower form may lie behind a barrier. A path may pass through such a form, and the values still count from the given one.", "the_layer_alone_in_rev-vdW-DF2": {"copies_by_their_bonds": {"C to 1 Ni; C to 1 Si; O to 1 Si (×2)": 2, "C to 1 Si (×2); O to 1 Ni; O to 1 Si": 1}}, "search": "The learned potential PET-MAD began 18 scans and 40 guesses with the bonds half made, tried tops in 64 further arrangements of the spectators, and refined the lowest. DFT tried 2 of its lowest paths, and a lower one may exist. Moves between sites, of the spectators too, are taken to be faster than the step.", "known_errors": ["Against 15 barriers of small molecules on Ru, Rh, Ir and NiAl, derived from measurements (three are those of functionals that match molecular beams, one of them RPBE), the mean absolute error was 0.41 eV (46% of the mean size) in rev-vdW-DF2, 0.50 (55%) in r²SCAN+rVV10, 0.35 (39%) in optB88-vdW and 0.16 (18%) in RPBE. On average rev-vdW-DF2 put the 7 from the gas 0.56 eV (77%) too low, the 5 splittings on the surface 0.29 eV (31%) too low and the 3 recombinations 0.28 eV (22%) too high. In rev-vdW-DF2, 29 differences between them of over 0.2 eV (0.87 on average) were 58% off, and 86% had the right sign. So rev-vdW-DF2 missed our pass mark (0.2 eV and 25%, with differences under 50% off and 85% right in sign). RPBE met it. Trends between faces are barely tested. No measured case had a halogen, a precursor or a large ligand, or was on Mo or a silicide.", "That check is of clean faces. Among spectators only two values were checked, water's binding among O on Ru and CO's barrier to burning among O on Rh (with 0.44 of a layer, against the measured 0.5), and the mean absolute error was 0.18 eV (20% of the mean size) in rev-vdW-DF2, 0.33 (37%) in r²SCAN+rVV10, 0.18 (21%) in optB88-vdW and 0.27 (30%) in RPBE. These are too few for a pass.", "A lower arrangement may exist. A fragment that is no step's reactant has seldom had such a start.", "Of 161 random states and tops on covered faces, a search twice as long from another seed found one lower by over 0.1 eV for 29 (18%), by 1.12 eV at most, and only a higher one for 25. It found one for 1 of the 2 that had none.", "In 14 random cases with no spin in the narrower cells, VASP's r²SCAN+rVV10 gave the saddles' heights over their two ends within 0.008 eV of this program's on average (1.0% of their mean size), and 0.04 eV at worst."], "outcome": "In DFT a rough band between a minimum of the reactants and one of the products showed no saddle above both, so the top is the highest minimum on it.", "top_above_the_reactants_eV": {"covered": {"rev-vdW-DF2": 0.13, "r²SCAN+rVV10": 0.1, "optB88-vdW": 0.21, "RPBE": 0.31, "range": "0.21 eV, 112% of their mean size (0.11 eV without RPBE)"}}, "top_above_the_free_molecule_eV": {"covered": {"rev-vdW-DF2": -0.51, "r²SCAN+rVV10": -0.56, "optB88-vdW": -0.6, "RPBE": 0.74, "range": "1.34 eV, 222% of their mean size (0.09 eV without RPBE)", "signs": "differ, but only by RPBE's"}}, "top_above_the_products_eV": {"covered": {"rev-vdW-DF2": 1.43, "r²SCAN+rVV10": 1.68, "optB88-vdW": 1.38, "RPBE": 1.34, "range": "0.34 eV, 23% of their mean size (0.30 eV without RPBE)"}}, "reaction_energy_eV": {"covered": {"rev-vdW-DF2": -1.31, "r²SCAN+rVV10": -1.57, "optB88-vdW": -1.17, "RPBE": -1.02, "range": "0.55 eV, 43% of their mean size (0.40 eV without RPBE)", "signs": "agree"}, "clean": {"rev-vdW-DF2": -1.49, "r²SCAN+rVV10": -1.64, "optB88-vdW": -1.49, "RPBE": -1.46}}, "rates": {"about": "By transition-state theory, at kT/h over the highest in free energy of the top and the two sides, with no tunnelling, diffusion or count of equivalent paths. Where two fragments meet, a constant is per site, and is to be multiplied by both coverages. The adsorbate's atoms vibrate harmonically on a rigid slab, with imaginary modes and those under 50 cm⁻¹ raised to that, which understates the entropy of what is loosely bound. They leave out the layer's own vibrations and the entropy of its arrangements.", "°C": [200, 300, 400], "forward": {"rev-vdW-DF2_zero_point_change_to_the_top_eV": -0.04, "rev-vdW-DF2_prefactor_over_the_top_at_300_°C_per_s": "1.4e+13", "log10_rate_constant_per_s": {"rev-vdW-DF2": [12.1, 12.4, 12.6], "r²SCAN+rVV10": [12.4, 12.6, 12.8], "optB88-vdW": [11.3, 11.7, 11.9], "RPBE": [10.2, 10.8, 11.2], "range": [2.2, 1.8, 1.6], "range_without_RPBE": [1.1, 0.9, 0.9]}}, "backward": {"rev-vdW-DF2_zero_point_change_to_the_top_eV": -0.02, "rev-vdW-DF2_prefactor_over_the_top_at_300_°C_per_s": "2.9e+13", "log10_rate_constant_per_s": {"rev-vdW-DF2": [-1.7, 1.0, 3.0], "r²SCAN+rVV10": [-4.3, -1.1, 1.1], "optB88-vdW": [-1.1, 1.5, 3.3], "RPBE": [-0.7, 1.9, 3.7], "range": [3.6, 3.0, 2.6], "range_without_RPBE": [3.2, 2.6, 2.2]}}, "from_the_gas": {"about": "Of an ideal gas that is trapped at every collision, and then either leaves or takes this step, on 15 sites a nm². It assumes a free way to where the path begins, which may be a ready hole in the layer, so the real chance may be orders of magnitude lower.", "collisions_per_site_and_s_at_10_Pa": [4800.0, 4400.0, 4000.0], "log10_chance_per_collision_if_the_way_in_is_free": {"rev-vdW-DF2": [0.0, -0.1, -0.3], "r²SCAN+rVV10": [0.0, -0.1, -0.2], "optB88-vdW": [0.0, 0.0, -0.1], "RPBE": [-12.1, -10.5, -9.4], "range": [12.1, 10.5, 9.3], "range_without_RPBE": [0.0, 0.1, 0.2]}}}, "in_rev-vdW-DF2": {"apart": {"SiH2I2*": "no bond to the slab", "I*": "I to 1 Si", "SiH2I*": "Si to 1 Ni and 1 Si; H to 1 Ni"}, "along_the_path": {"before": {"eV_against_the_top_on_the_structures_mesh": 0.0, "parting_Si2–I5_Å": 2.48, "bonded": "H to 1 Ni"}, "top": {"eV_against_the_top_on_the_structures_mesh": 0.0, "parting_Si2–I5_Å": 2.48, "bonded": "H to 1 Ni"}, "after": {"eV_against_the_top_on_the_structures_mesh": -0.39, "parting_Si2–I5_Å": 3.59, "bonded": "Si to 1 Ni and 1 Si; H to 1 Ni; I to 1 Si"}}, "at_the_top": {"bonds_to_the_slab_Å": {"H3–Ni(s)": [1.79]}, "own_bonds_Å": {"I1–Si2": 2.49, "Si2–H3": 1.54, "Si2–H4": 1.5, "Si2–I5": 2.48}, "bader_charge_e": -0.09, "bader_charges_e": {"I1": -0.48, "Si2": 2.04, "H3": -0.57, "H4": -0.62, "I5": -0.46}, "work_function_eV": {"the_layer_alone": 3.85, "with_it": 4.1}, "wavenumbers_cm-1": "11i 26 28 37 47 71 163 267 347 577 593 658 910 1696 2077", "to_the_nearest_spectators_Å": ["I1–H(l) 3.06", "I1–H(l) 3.30", "I5–O(l) 3.46"], "structure_Å": "I1 0.00 0.00 4.23; Si2 -1.83 -0.05 2.55; H3 -1.54 -1.28 1.66; H4 -1.93 1.31 1.92; I5 -4.00 -0.49 3.68; Ni(s) -1.58 -1.30 -0.13; H(l) 0.68 2.42 2.49; H(l) -0.60 -2.91 2.79; O(l) -6.17 -2.30 1.68"}}, "notes": ["On the clean face's lowest proposed path DFT found no saddle, as it only falls towards the products, so there is no top to compare.", "SiH2I2* is bound differently on the clean face (I to 1 Si), so the two faces' values are of unlike states.", "Some of the clean face's values are from a cell of another width.", "In RPBE the reactant lies above the free molecule at this structure, so barriers and rates from that state mean little there."], "doubts": ["The barrier to getting through the layer from the gas has no estimate here, and may be what limits this step.", "Some of these results are doubtful; see the notes after them."], "notes_on_the_results": {"doubts": ["In rev-vdW-DF2 1 of 3 starts of SiH2I2* on the clean face didn't stay as they were. The lowest of those became SiH2I* + I*, 1.44 eV below the given state, which may be short-lived."]}, "run_times": ["a search for a fragment's layers with the learned potential PET-MAD (190 atoms): 1,984 s on 16 vCPUs (AMD EPYC).", "anneals by molecular dynamics, and relaxations with a learned potential, and not DFT (162 atoms): 159 s on one shared H100.", "relaxations with a learned potential, and not DFT (162 atoms): 2 s on one shared H100.", "rev-vdW-DF2 relaxation of a slab in our DFT code, 4 runs (162 atoms): 160 to 664 s each on 16 vCPUs (AMD EPYC).", "rev-vdW-DF2 single point on a slab in our DFT code, with a search for lower electronic states, 4 runs (162 to 167 atoms): 59 to 1,244 s each on 16 vCPUs (AMD EPYC, Intel Xeon).", "a search for a fragment's poses with the learned potential PET-MAD (125 atoms): 638 s on 16 vCPUs (Intel Xeon).", "a search for a step's saddles with the learned potential PET-MAD, 2 runs (125 to 167 atoms): 2,017 to 4,379 s each on 16 vCPUs (AMD EPYC).", "a search for a fragment's poses among spectators with the learned potential PET-MAD (167 atoms): 2,697 s on 16 vCPUs (Intel Xeon).", "rev-vdW-DF2 search for a saddle and its ends in our DFT code, with the learned potential PET-MAD choosing the steps (167 atoms): 3,809 s on 16 vCPUs (Intel Xeon).", "r²SCAN+rVV10 single point on a slab in our DFT code, with a search for lower electronic states, 2 runs (162 to 167 atoms): 256 to 350 s each on 16 vCPUs (AMD EPYC).", "optB88-vdW single point on a slab in our DFT code, with a search for lower electronic states, 2 runs (162 to 167 atoms): 77 to 117 s each on 16 vCPUs (AMD EPYC, Intel Xeon).", "RPBE single point on a slab in our DFT code, with a search for lower electronic states, 2 runs (162 to 167 atoms): 61 to 72 s each on 16 vCPUs (AMD EPYC).", "rev-vdW-DF2 force constants of an adsorbate by finite differences in our DFT code (167 atoms): 1,130 s on 16 vCPUs (Intel Xeon)."]}